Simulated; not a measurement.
{"formula": "Mg4Se3S", "space_group": "Pmn2_1", "property": "Seebeck coefficient against doping and temperature", "of": {"carriers": "holes"}, "method": {"name": "Boltzmann equation at a constant relaxation time, on r²SCAN's bands with spin–orbit coupling and without rVV10", "program": "The DFT code and BoltzTraP2 26.3.1", "known_error": "In our only tests with gaps over 1 eV in r²SCAN, on three oxides and TiCoSb, whose gaps reach 2.2 eV, it fell short of all 14 measured coefficients, typically by a third. Our checks add no k-points between the lines that a note describes, so a value can occasionally be off by several times what they show, above all where many bands cross near an edge, as in a supercell."}, "notes": ["Each mass is that of one parabolic band with as many holes and the same conductivity or Seebeck coefficient.", "The values without an axis are for grains of all orientations side by side.", "While one sign of carrier conducts, the coefficient depends on how the relaxation time changes with energy, and not on its length. The second set of values has scattering in proportion to the density of states, which in doped crystals missed measurements by more, nearly always falling short, and sometimes had the wrong sign.", "Doping only moves the Fermi level in the static crystal's bands, which is crude at 10²¹ per cm³. Phonon drag and polarons are left out, and whether the crystal can be so doped or so heated isn't calculated.", "The remaining notes are on the crystal's structure and ground state.", "The gap in r²SCAN+rVV10 is typically 20 to 30% too narrow, by our tests."], "caution": "Some of these results are doubtful; see the notes after them.", "structure": {"cell": {"a": 8.323, "b": 7.207, "c": 6.699}, "sites": [["Mg", "2a", 0, 0.1541, 0], ["Mg", "2a", 0, 0.8302, 0.4823], ["Mg", "4b", 0.2429, 0.6712, 0.0006], ["Se", "2a", 0, 0.163, 0.6161], ["Se", "4b", 0.2492, 0.3322, 0.1167], ["S", "2a", 0, 0.8316, 0.1162]], "relaxed_in": "r²SCAN+rVV10", "starting_structure": "a calculated one from the Alexandria database"}, "values": {"net_doping_per_cm3": [1e+18, 1e+19, 1e+20, 1e+21], "seebeck_coefficient_microvolt_per_K": {"300 K": [574, 378, 202, 71], "600 K": [690, 492, 299, 129], "900 K": [750, 552, 356, 173]}, "seebeck_coefficient_with_scattering_by_density_of_states_microvolt_per_K": {"300 K": [481, 287, 120, 30], "600 K": [604, 407, 217, 66], "900 K": [670, 472, 277, 102]}, "seebeck_coefficient_by_axis_microvolt_per_K": {"a": {"300 K": [608, 412, 227, 68], "600 K": [704, 506, 310, 131], "900 K": [758, 560, 363, 177]}, "b": {"300 K": [616, 419, 232, 72], "600 K": [704, 506, 309, 124], "900 K": [752, 554, 356, 167]}, "c": {"300 K": [548, 353, 178, 71], "600 K": [676, 478, 287, 131], "900 K": [745, 547, 352, 174]}}, "conductivity_over_relaxation_time_1e18_per_ohm_m_s": {"300 K": [0.017, 0.17, 1.5, 12], "600 K": [0.013, 0.13, 1.3, 10], "900 K": [0.01, 0.1, 1.0, 8.9]}, "conductivity_over_relaxation_time_by_axis_1e18_per_ohm_m_s": {"a": {"300 K": [0.011, 0.11, 1.1, 10], "600 K": [0.01, 0.1, 1.0, 8.9], "900 K": [0.0086, 0.086, 0.85, 7.6]}, "b": {"300 K": [0.0095, 0.095, 0.98, 9.7], "600 K": [0.0091, 0.091, 0.9, 8.0], "900 K": [0.0075, 0.075, 0.74, 6.5]}, "c": {"300 K": [0.031, 0.3, 2.5, 16], "600 K": [0.02, 0.19, 1.9, 14], "900 K": [0.015, 0.15, 1.5, 12]}}, "fermi_level_below_the_valence_band_top_eV": {"300 K": [-0.1, -0.04, 0.02, 0.15], "600 K": [-0.28, -0.16, -0.04, 0.12], "900 K": [-0.49, -0.31, -0.13, 0.08]}, "conductivity_mass_in_electron_masses": {"300 K": [1.7, 1.7, 1.8, 2.3], "600 K": [2.2, 2.2, 2.2, 2.7], "900 K": [2.7, 2.7, 2.8, 3.2]}, "seebeck_mass_in_electron_masses": {"300 K": [1.9, 1.9, 2.1, 2.4], "600 K": [2.3, 2.3, 2.3, 2.5], "900 K": [2.4, 2.4, 2.5, 2.5]}, "highest_power_factor_over_relaxation_time_1e10_W_per_m_K2_s": {"300 K": 7.6, "600 K": 18, "900 K": 26}, "doping_at_that_power_factor_per_cm3": {"300 K": 4e+20, "600 K": 7e+20, "900 K": 1e+21}, "seebeck_coefficient_at_that_power_factor_microvolt_per_K": {"300 K": 125, "600 K": 154, "900 K": 173}, "gap_of_these_bands_eV": 3.47}, "ground_state": {"method": "r²SCAN+rVV10", "program": "dft", "energy_above_hull_meV_per_atom": 29, "magnetic_order": "none"}, "notes_on_the_results": {"notes": ["The bands have a gap of 3.47 eV, against a gap of 3.56 eV without spin–orbit coupling.", "Within 0.3 eV of their top, the valence bands have maxima at Γ (one valley), at Γ (one valley, 0.05 eV lower), at the zone-boundary point k = (0, 0.5, 0) (one valley, 0.20 eV lower), at the zone-boundary point k = (0.5, 0, 0) (one valley, in one spin–orbit branch, 0.21 eV lower) and further off at other points. Here k is in the reciprocal axes of the conventional cell. Valleys with a barrier of under 15 meV between them count as one. Where the coupling parts the spins, a valley that is named for a point may lie beside it. Where two bands cross, the interpolation can make the crossing look like a valley.", "The sums count the calculated bands' states within 1.2 eV of the band edges, with BoltzTraP2's limit on the Fermi function's argument (fd._FD_XMAX) set to 60. For the second set, our script finds the mean squared velocity at each energy in bins of 0.005 meV, on up to eight randomly shifted k-meshes.", "BoltzTraP2 interpolated the bands from 281 k-points that symmetry leaves distinct, and misses further points near the edges by about 1 meV. The crystal's lattice planes lie up to 8.3 Å apart, so each k-point near a band edge was put on a line of 12 across the zone, at right angles to those planes. As a check, the sums were repeated with lines of half as many, and with a Fourier series that is smoother from one line to the next, each time with other random shifts. That changes the given tables of Seebeck coefficients and conductivities by 3% or less, with a coefficient's size taken as at least 86 μV/K and at most 500.", "The highest power factor is sought among the dopings of 10¹⁷ to 10²¹ per cm³ that give the coefficient the carriers' own sign, and leave the Fermi level within 0.5 eV of the gap. At 900 K it is still rising at one of those limits.", "The remaining notes are on the crystal's structure and ground state.", "Learned potentials relaxed some other structures of this formula and put them higher, and DFT didn't calculate them, so one may still be lower."]}, "run_times": {"this_property": ["r²SCAN single point, 2 runs (16 atoms): 16 s (24 k-points) and 39 s (96 k-points) on 4 vCPUs (AMD EPYC).", "r²SCAN single point with band energies (16 atoms, 24 k-points, bands at 72 k-points): 21 s on 16 vCPUs (AMD EPYC).", "r²SCAN single point with band energies, 2 runs (16 atoms, 24 k-points): 16 s (bands at 5 k-points) and 19 s (bands at 9 k-points) on 4 vCPUs (AMD EPYC).", "r²SCAN+SOC single point with band energies, 4 runs (16 atoms, 24 k-points): from 46 s (bands at 26 k-points) to 16 min (bands at 191 k-points) on 16 vCPUs, summing to 19 min.", "BoltzTraP2, band interpolation and Boltzmann transport, 3 runs (16 atoms, 32 bands): from 30 s to 35 s (both of those: 281 irreducible k-points) on 4 vCPUs (AMD EPYC), summing to 95 s.", "BoltzTraP2, band interpolation and search for valleys (16 atoms, 32 bands, 96 irreducible k-points): 3 s on 4 vCPUs (AMD EPYC).", "Together these used 5.4 vCPU-hours."]}}